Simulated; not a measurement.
{"material": "amorphous Sm₀.₈Sc₀.₂O₁.₅ on 4H-SiC", "family": "amorphous insulators on GaN and silicon carbide", "design": {"channel": "4H-SiC", "host": "Sm", "guest": "Sc", "share": 0.2, "nitrogen": 0}, "what": "one cell of amorphous Sm₀.₈Sc₀.₂O₁.₅", "formula": "Sc8Sm32O60", "method": "Quenched from the melt with the learned potential PET-MAD, which also gave the vibrations, and relaxed with its cell in r²SCAN (our DFT code). The gap with vibrations is from one snapshot, so its difference from the gap at rest is noisy. A gap is at Γ. It passes over one filled level for every 20 anions, and up to as many empty ones that are spread over fewer than ten atoms. The optical permittivity is from r²SCAN in VASP.", "check_against_measurements": {"summary": "Barriers for holes were compared with 18 photoemission values from three groups, mostly of simple oxides on GaN. A change of insulator within one group's values was 0.63 eV off, against 1.03 eV for predicting no change, but among the metal oxides alone it was hardly better than predicting no change. Barriers for electrons failed the same check (1.6 eV off, no better than no change), and oxynitrides, the interface's own dipole and the other properties are unchecked.", "properties": {"barrier for holes": {"bar": "missed, with an error in a change of 0.63 eV, where 0.5 was allowed and predicting no change gives 1.03", "least_change_taken_as_resolved": "0.65 eV"}}, "failed": {"barrier for electrons": "an error in a change of 1.63 eV, against a bar of 0.50 and 1.60 for predicting no change"}}, "known_limit": "Against 12 measured cases on GaN and SiC, ten of this method's conduction edges were within about 0.8 eV, as often high as low. MgO's was about 3 eV too low, and that of an oxide of Al and Ti 1.5 eV too high. So a change in the barrier for electrons between insulators was no better than predicting none. Where our DFT code holds a lanthanide's 4f shell in the core, it uses pslibrary's PAW files with an added f projector. That projector was set by agreement with VASP, so a repeat in VASP isn't wholly independent.", "caveats": ["The learned potential treated Sm as Y. DFT has Sm with its 4f shell in the core, so the edges leave out any 4f levels.", "By our own rule, a cell is partly crystallised if its cations' strongest Bragg peak is over half a perfect crystal's. Glassy ones have 0.15 to 0.4 of it, and some lie between.", "The hybrid's gaps of these glasses can miss those of real films by about 2 eV either way. Silica's is 9.9 eV against a measured 8.9 (Afanas'ev and Stesmans, 2000), and MgO's barriers on GaN are 2.3 eV for holes and 0.1 for electrons, against a measured 1.2 and 2.8 (Supardan and colleagues, 2019)."], "quench_ps": 13.8, "partly_crystallised": false, "density_g_cm3": 6.418, "optical_permittivity_zz": 3.949, "gap_ev": {"r2scan": 3.914, "hse06": 4.878, "dielectric_dependent_pbe0": 5.643, "dielectric_dependent_pbe0_with_vibrations": 5.552}, "cations": {"Sc": {"anions_around": 5.25, "median_bond_angstrom": 2.083}, "Sm": {"anions_around": 5.969, "median_bond_angstrom": 2.332}}, "largest_force_left_ev_angstrom": 0.015, "structure_from_learned_potential": {"lattice_angstrom": [[11.41, 0.0, 0.0], [0.0, 11.41, 0.0], [0.0, 0.0, 11.41]], "sites_fractional": [["O", 0.6705, 0.897, 0.6822], ["Sm", 0.677, 0.1419, 0.0971], ["Sm", 0.9113, 0.0188, 0.007], ["O", 0.9954, 0.2448, 0.4157], ["Sc", 0.1678, 0.6734, 0.3488], ["O", 0.9611, 0.4872, 0.6658], ["Sm", 0.7694, 0.2638, 0.3415], ["Sc", 0.5315, 0.9626, 0.5625], ["O", 0.4787, 0.4921, 0.1252], ["Sm", 0.5728, 0.2442, 0.5506], ["Sm", 0.796, 0.0509, 0.6569], ["O", 0.4528, 0.395, 0.6006], ["O", 0.4005, 0.732, 0.9931], ["O", 0.7575, 0.4256, 0.9157], ["O", 0.9469, 0.8096, 0.0142], ["Sm", 0.4513, 0.3462, 0.0015], ["O", 0.7818, 0.5603, 0.1727], ["O", 0.8991, 0.2192, 0.7191], ["Sm", 0.8776, 0.6069, 0.3436], ["O", 0.2728, 0.33, 0.3796], ["O", 0.3813, 0.7185, 0.7622], ["Sm", 0.1927, 0.4111, 0.2001], ["O", 0.4548, 0.1095, 0.4853], ["O", 0.7931, 0.7802, 0.2836], ["O", 0.3101, 0.9735, 0.0719], ["O", 0.6931, 0.7128, 0.9311], ["O", 0.7566, 0.1708, 0.5034], ["O", 0.8005, 0.4364, 0.4165], ["O", 0.2371, 0.537, 0.0484], ["Sm", 0.6377, 0.5194, 0.564], ["Sm", 0.775, 0.7601, 0.093], ["Sm", 0.8017, 0.5901, 0.8381], ["O", 0.2325, 0.6127, 0.5229], ["O", 0.9673, 0.529, 0.9605], ["O", 0.3154, 0.2721, 0.1204], ["O", 0.7123, 0.3686, 0.6499], ["Sm", 0.313, 0.783, 0.5933], ["O", 0.6707, 0.6422, 0.704], ["Sm", 0.2207, 0.1422, 0.0016], ["Sm", 0.4014, 0.183, 0.3081], ["O", 0.841, 0.1235, 0.2335], ["O", 0.9246, 0.7072, 0.7335], ["O", 0.5305, 0.5604, 0.4039], ["Sm", 0.6146, 0.4749, 0.2464], ["Sc", 0.3744, 0.6409, 0.143], ["O", 0.8765, 0.9299, 0.5329], ["Sm", 0.8155, 0.9598, 0.3417], ["Sm", 0.077, 0.1308, 0.7452], ["Sc", 0.4916, 0.087, 0.8215], ["O", 0.7361, 0.6578, 0.4731], ["Sm", 0.1845, 0.938, 0.2282], ["Sm", 0.0488, 0.4197, 0.8237], ["O", 0.5818, 0.2091, 0.9419], ["Sm", 0.7962, 0.7698, 0.6062], ["O", 0.8308, 0.1916, 0.9812], ["O", 0.5678, 0.3071, 0.3633], ["Sm", 0.865, 0.3971, 0.0755], ["Sm", 0.3109, 0.8764, 0.8868], ["O", 0.512, 0.9425, 0.9199], ["O", 0.4052, 0.4586, 0.8634], ["O", 0.2207, 0.8377, 0.4082], ["O", 0.0484, 0.5751, 0.2454], ["Sm", 0.7323, 0.2683, 0.8264], ["Sm", 0.4905, 0.9123, 0.1047], ["O", 0.7064, 0.3229, 0.1659], ["O", 0.0718, 0.064, 0.1045], ["Sc", 0.0216, 0.1563, 0.2524], ["O", 0.2057, 0.7524, 0.1852], ["Sm", 0.8957, 0.3381, 0.569], ["Sc", 0.3055, 0.6044, 0.882], ["Sm", 0.032, 0.8368, 0.8252], ["Sc", 0.0737, 0.627, 0.6245], ["Sm", 0.3591, 0.4837, 0.4508], ["Sm", 0.5643, 0.7809, 0.8053], ["O", 0.1221, 0.066, 0.5723], ["O", 0.1302, 0.8013, 0.659], ["O", 0.024, 0.3156, 0.1684], ["O", 0.3611, 0.2026, 0.8536], ["Sm", 0.083, 0.661, 0.0642], ["O", 0.1725, 0.7376, 0.9083], ["O", 0.7372, 0.9524, 0.0876], ["Sm", 0.0642, 0.9051, 0.497], ["O", 0.4813, 0.8012, 0.52], ["O", 0.5186, 0.0817, 0.1921], ["O", 0.9207, 0.9964, 0.8075], ["O", 0.292, 0.5605, 0.2891], ["Sc", 0.1584, 0.2102, 0.4757], ["O", 0.0069, 0.6914, 0.4707], ["O", 0.4139, 0.9543, 0.7108], ["O", 0.1215, 0.2589, 0.8852], ["O", 0.1525, 0.2925, 0.6373], ["Sm", 0.3142, 0.3547, 0.7337], ["O", 0.1603, 0.9978, 0.8634], ["O", 0.6184, 0.1339, 0.7078], ["Sm", 0.5956, 0.7563, 0.3761], ["O", 0.0108, 0.9654, 0.3184], ["O", 0.5127, 0.7512, 0.2066], ["O", 0.6474, 0.9337, 0.4278], ["O", 0.1929, 0.5195, 0.7623], ["O", 0.2075, 0.1151, 0.317]]}, "structure_after_r2scan": {"lattice_angstrom": [[11.703, 0.263, 0.288], [0.263, 11.601, 0.38], [0.288, 0.38, 11.71]], "sites_fractional": [["O", 0.6754, 0.8899, 0.6988], ["Sm", 0.6783, 0.1349, 0.0897], ["Sm", 0.9383, 0.0225, 0.9937], ["O", 0.0151, 0.2374, 0.4058], ["Sc", 0.1697, 0.6624, 0.3412], ["O", 0.9718, 0.4754, 0.614], ["Sm", 0.7115, 0.2801, 0.3299], ["Sc", 0.5396, 0.9476, 0.5933], ["O", 0.4751, 0.5226, 0.1004], ["Sm", 0.5633, 0.2415, 0.5726], ["Sm", 0.7964, 0.0449, 0.655], ["O", 0.4439, 0.4003, 0.6066], ["O", 0.4097, 0.7688, 0.0034], ["O", 0.8101, 0.4294, 0.8862], ["O", 0.9234, 0.7863, 0.9813], ["Sm", 0.4499, 0.3669, 0.0012], ["O", 0.8037, 0.5816, 0.1503], ["O", 0.9016, 0.2291, 0.7075], ["Sm", 0.8806, 0.6034, 0.3445], ["O", 0.27, 0.3107, 0.3662], ["O", 0.3628, 0.7149, 0.7678], ["Sm", 0.1872, 0.4032, 0.2068], ["O", 0.4629, 0.0918, 0.5163], ["O", 0.7932, 0.7811, 0.3006], ["O", 0.3102, 0.9902, 0.0626], ["O", 0.6692, 0.7238, 0.9604], ["O", 0.749, 0.18, 0.501], ["O", 0.804, 0.4265, 0.3748], ["O", 0.2349, 0.5459, 0.0405], ["Sm", 0.6022, 0.5333, 0.6003], ["Sm", 0.7593, 0.7853, 0.1067], ["Sm", 0.8099, 0.6222, 0.8813], ["O", 0.2305, 0.5845, 0.5052], ["O", 0.9824, 0.5217, 0.9649], ["O", 0.3122, 0.2817, 0.1098], ["O", 0.6988, 0.3729, 0.637], ["Sm", 0.3108, 0.7365, 0.5764], ["O", 0.6713, 0.6405, 0.7352], ["Sm", 0.2156, 0.1676, 0.0022], ["Sm", 0.4109, 0.1544, 0.3348], ["O", 0.8305, 0.1557, 0.2424], ["O", 0.9275, 0.6857, 0.7295], ["O", 0.532, 0.5677, 0.401], ["Sm", 0.6133, 0.5376, 0.2107], ["Sc", 0.3416, 0.6409, 0.1178], ["O", 0.8819, 0.9206, 0.5349], ["Sm", 0.8125, 0.9683, 0.3404], ["Sm", 0.075, 0.133, 0.736], ["Sc", 0.5115, 0.0949, 0.8554], ["O", 0.73, 0.6391, 0.4893], ["Sm", 0.1853, 0.9419, 0.2226], ["Sm", 0.0074, 0.4194, 0.8025], ["O", 0.5866, 0.2347, 0.9407], ["Sm", 0.7916, 0.7592, 0.6078], ["O", 0.8401, 0.1943, 0.9777], ["O", 0.5227, 0.3051, 0.3819], ["Sm", 0.8695, 0.3862, 0.0747], ["Sm", 0.2921, 0.8845, 0.8929], ["O", 0.5884, 0.9955, 0.981], ["O", 0.3822, 0.464, 0.8527], ["O", 0.2296, 0.8146, 0.3973], ["O", 0.0558, 0.5658, 0.2513], ["Sm", 0.7388, 0.2785, 0.8182], ["Sm", 0.4833, 0.9106, 0.1121], ["O", 0.6811, 0.3519, 0.1465], ["O", 0.0735, 0.0728, 0.1118], ["Sc", 0.0004, 0.1616, 0.2528], ["O", 0.1947, 0.7518, 0.175], ["Sm", 0.8878, 0.3322, 0.5347], ["Sc", 0.2669, 0.5968, 0.8587], ["Sm", 0.0253, 0.8272, 0.8037], ["Sc", 0.071, 0.6113, 0.6031], ["Sm", 0.3744, 0.4531, 0.4276], ["Sm", 0.5484, 0.7719, 0.8245], ["O", 0.1185, 0.051, 0.5753], ["O", 0.1329, 0.7793, 0.6432], ["O", 0.0343, 0.3075, 0.1516], ["O", 0.3668, 0.1997, 0.8608], ["Sm", 0.0605, 0.656, 0.0652], ["O", 0.1633, 0.7405, 0.9092], ["O", 0.7963, 0.971, 0.1233], ["Sm", 0.0706, 0.9017, 0.4879], ["O", 0.4904, 0.7926, 0.5556], ["O", 0.5387, 0.0622, 0.2192], ["O", 0.9201, 0.9972, 0.7955], ["O", 0.297, 0.5557, 0.2741], ["Sc", 0.166, 0.1919, 0.4678], ["O", 0.0132, 0.691, 0.4544], ["O", 0.4483, 0.9526, 0.7785], ["O", 0.1262, 0.2741, 0.8575], ["O", 0.1766, 0.2691, 0.616], ["Sm", 0.2938, 0.3466, 0.7372], ["O", 0.1314, 0.0021, 0.8803], ["O", 0.6269, 0.1347, 0.7275], ["Sm", 0.6031, 0.759, 0.391], ["O", 0.0066, 0.9802, 0.3166], ["O", 0.5736, 0.7486, 0.2025], ["O", 0.6588, 0.9241, 0.4631], ["O", 0.1668, 0.5223, 0.7493], ["O", 0.2334, 0.0793, 0.3398]]}, "run_times": ["r²SCAN and HSE06 on the channel's crystal in our DFT code (8 atoms): 8 s on 16 vCPUs (Intel Xeon).", "melt, quench and vibrations of the glass with PET-MAD, 6 runs (100 atoms): 2,267 to 2,489 s each on 4 vCPUs (AMD EPYC).", "r²SCAN relaxation of the glass in our DFT code, 6 runs (100 atoms): 123 to 608 s each on 16 vCPUs (AMD EPYC, Intel Xeon).", "levels of the glass in our DFT code, once with HSE06 and twice with dielectric-dependent PBE0, 6 runs (100 atoms): 244 to 701 s each on 16 vCPUs (AMD EPYC, Intel Xeon).", "melt and quench of the insulator on the channel with PET-MAD, 10 runs (270 atoms): 1,084 to 4,039 s each on 16 vCPUs (AMD EPYC).", "r²SCAN relaxation of the stack in our DFT code, 10 runs (366 atoms): 302 to 954 s each on 16 vCPUs (AMD EPYC, Intel Xeon)."]}